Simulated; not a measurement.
{"formula": "BaLaInS4", "space_group": "P2_1/m", "property": "dielectric response", "method": {"name": "r²SCAN perturbation theory for the field, and r²SCAN+rVV10 finite displacements for the vibrations, at 0 K", "program": "dft", "known_error": "In our tests against measurements, in r²SCAN, electronic permittivities of main-group and closed-shell compounds were typically 4% too high (65 crystals)."}, "notes": ["The indices and the reflectance, at normal incidence, hold well below the gap and above the vibrations, and the polarisability is by Clausius and Mossotti's relation. A single permittivity is a mean over directions, and the single index and the reflectance follow from the mean electronic permittivity. The principal indices are listed lowest first, and the birefringence is their spread.", "Tensors have x along a and y in the plane of a and b, and a Born tensor is that of the atom at its site's listed position, with a row for each direction of the field. An element's sites are numbered in the structure's order.", "The listed frequencies are harmonic, at Γ and transverse, with each degenerate set given once, and a negative one is imaginary. Stability away from Γ wasn't calculated.", "The remaining notes are on the crystal's structure and ground state.", "The gap in r²SCAN+rVV10 is typically 20 to 30% too narrow, by our tests."], "caution": "Some of these results are doubtful; see the notes after them.", "values": {"static_permittivity": null, "electronic_permittivity": 5.31, "ionic_permittivity": null, "refractive_index": 2.31, "principal_refractive_indices": [2.262, 2.294, 2.359], "birefringence": 0.097, "reflectance_below_the_gap": 0.156, "electronic_polarisability_Å3_per_formula_unit": 27.0, "static_permittivity_tensor": null, "electronic_permittivity_tensor": [[5.53, 0, -0.11], [0, 5.26, 0], [-0.11, 0, 5.14]], "born_charges_e": [{"site": "Ba", "mean": 2.94, "tensor": [[2.57, 0, -0.05], [0, 2.38, 0], [-0.28, 0, 3.89]]}, {"site": "La", "mean": 3.77, "tensor": [[4.52, 0, -0.43], [0, 3.55, 0], [0.01, 0, 3.24]]}, {"site": "In", "mean": 2.38, "tensor": [[2.79, 0, 0.11], [0, 2.33, 0], [-0.11, 0, 2.0]]}, {"site": "S1", "mean": -2.32, "tensor": [[-2.6, 0, -0.19], [0, -1.92, 0], [-0.34, 0, -2.43]]}, {"site": "S2", "mean": -2.28, "tensor": [[-2.75, 0, 0.17], [0, -1.62, 0], [0.48, 0, -2.46]]}, {"site": "S3", "mean": -2.25, "tensor": [[-2.26, 0.37, 0.2], [0.25, -2.37, 0.26], [0.12, 0.18, -2.12]]}], "infrared_active_frequencies_cm-1": [-75, 44, 71, 84, 101, 108, 120, 135, 147, 158, 176, 183, 201, 257, 301, 343, 353, 365], "permittivity_that_each_adds": null, "other_optical_frequencies_cm-1": [35, 53, 65, 72, 75, 78, 88, 95, 117, 138, 141, 156, 177, 184, 193, 225, 232, 303, 348, 349, 359], "highest_polar_longitudinal_frequency_cm-1": 381}, "structure": {"cell": {"a": 6.905, "b": 6.819, "c": 8.552, "beta": 107.59}, "sites": [["Ba", "2e", 0.2498, 0.25, 0.0586], ["La", "2e", 0.2235, 0.25, 0.5563], ["In", "2e", 0.7625, 0.25, 0.6813], ["S", "2e", 0.5434, 0.25, 0.401], ["S", "2e", 0.5623, 0.25, 0.8685], ["S", "4f", 0.0138, 0.514, 0.7297]], "relaxed_in": "r²SCAN+rVV10", "starting_structure": "a calculated one from the Alexandria database"}, "ground_state": {"method": "r²SCAN+rVV10", "program": "dft", "energy_above_hull_meV_per_atom": 88, "magnetic_order": "none"}, "notes_on_the_results": {"notes": ["The static permittivity is too unsure to count as a result. A vibration at Γ is imaginary, at 75i cm⁻¹, so in r²SCAN+rVV10 the crystal would distort, unless zero-point motion or heat holds it. The ions' response holds only at a minimum. Moving the atoms along the vibration at 75i cm⁻¹ would lower the space group to P2_1. From the electrons and the real vibrations alone, the static permittivity would be 11.6 along b, and from 11.9 to 14.0 in the plane of a and c, with a mean of 12.5. That leaves out a polar vibration that came out imaginary or at zero, so a real crystal's value may be far higher for a field along that vibration's dipole.", "The lowest optical vibration's kinetic energy is 88% S and 10% La, and the highest one's 88% S and 11% In.", "By site, the lowest vibration's kinetic energy is 80% S1 and 10% La.", "The structure's symmetry forbids piezoelectricity."]}, "run_times": {"this_property": ["r²SCAN+rVV10 finite-difference Γ-point phonons with their ground state (14 atoms, 40 k-points): 3.1 min on 16 vCPUs (Intel Xeon).", "r²SCAN DFPT permittivity and Born charges with their ground state (14 atoms, 40 k-points, further k-points of its own for the field's response): 2.6 min on 16 vCPUs (Intel Xeon).", "Together these used 92 vCPU-minutes."]}}